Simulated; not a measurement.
{"formula": "AgZn(SO4)2", "space_group": "C2/m", "property": "magnetic ordering temperature, exchange couplings and magnons", "method": {"name": "r²SCAN fit to collinear orders' energies, with a classical Monte Carlo", "program": "The DFT code and UppASD 6.0.2", "known_error": "Our tests had too few crystals with such spins to give its error."}, "notes": ["These values belong to the calculated collinear order, which may well not be the real one, and another order would have others.", "The couplings are from the energies of collinear orders, with the relaxed crystal held. 10 runs were made, in cells of up to 24 atoms. The k-meshes have 72 points.", "The model leaves out anisotropy, which can hold a collinear order against a small gain.", "The Curie–Weiss temperature is much rougher than an ordering temperature, and can have the wrong sign where couplings compete.", "A coupling's neighbours are the number of such pairs that an atom of its first site has, on average.", "With the same couplings, quantum spins S would have mean-field and Curie–Weiss temperatures (S + 1)/S times as large as these classical ones.", "The remaining notes are on the crystal's structure and ground state.", "r²SCAN can choose the wrong magnetic order, or give one to a crystal that really has none."], "caution": "Some of these results are doubtful; see the notes after them.", "structure": {"cell": {"a": 8.066, "b": 5.295, "c": 6.884, "beta": 92.79}, "sites": [["Ag", "2a", 0, 0, 0], ["Zn", "2c", 0, 0, 0.5], ["S", "4i", 0.3478, 0, 0.2678], ["O", "4i", 0.2392, 0, 0.4307], ["O", "4i", 0.2575, 0, 0.075], ["O", "8j", 0.0443, 0.2711, 0.7226]], "relaxed_in": "r²SCAN", "starting_structure": "a calculated one, made by putting other elements into a structure from the Materials Project or the Crystallography Open Database and relaxing it with the learned potential PET-OMat"}, "values": {"neel_temperature_K": null, "mean_field_temperature_K": null, "curie_weiss_temperature_K": -103, "model_keeps_the_order": false, "magnon_bandwidth_meV": null, "mean_spins_with_what_they_induce_μB": {"Ag": 1.0}, "chief_couplings": [{"pair": "Ag–Ag", "distance_Å": 4.82, "neighbours": 4, "spins": "half opposed", "J_meV": -4.1}, {"pair": "Ag–Ag", "distance_Å": 5.3, "neighbours": 2, "spins": "opposed", "J_meV": -5.21}, {"pair": "Ag–Ag", "distance_Å": 6.88, "neighbours": 2, "spins": "parallel", "J_meV": 0.01}, {"pair": "Ag–Ag", "distance_Å": 8.24, "neighbours": 4, "spins": "half opposed", "J_meV": 0.15}, {"pair": "Ag–Ag", "distance_Å": 8.69, "neighbours": 4, "spins": "opposed", "J_meV": -0.09}]}, "ground_state": {"method": "r²SCAN", "program": "dft", "energy_above_hull_meV_per_atom": 7, "magnetic_order": "antiferromagnetic"}, "notes_on_the_results": {"notes": ["They are fitted to E = −Σ J e·e over pairs of unit vectors, so a positive J favours parallel spins. There are 5 couplings, out to 8.7 Å, which take in those of longer bonds. The fit has no separate term for 2 bonds within that reach. They have as many terms as there are energies, so nothing tests the fit. Divalent silver is like divalent copper, for which KCuF₃ came out over four times too warm, and it has hardly been tested here.", "All of one atom's couplings add up to: Ag +10.8 meV. In such a sum each counts as positive where it favours this order. In the model, parallel spins lie 19 meV per spin above this order, with the structure held.", "Cooled in UppASD, the model ends in a spiral or canted state, 1.5 meV per spin below this order. That gain is 21.3% of the cooled state's energy. In that state the Ag–Ag pairs at 4.82 Å that are parallel in this order have a mean cosine of −0.35, and the Ag–Ag pairs at 4.82 Å that are opposed in this order have a mean cosine of −0.38.", "In a classical Monte Carlo (UppASD) the cooled state orders at 17 K, against 53 K in mean field. Since that state isn't the collinear order that was calculated, neither of its temperatures is given as a value. In one direction its order has next to no stiffness, since its layers or chains are hardly coupled or since couplings cancel, and a lone layer or chain of such spins never quite orders. So the Monte Carlo's figure is only an estimate: the temperature at which the order spreads across the finite sample that was simulated, or across one of its layers. Whether and where the real crystal orders would depend on its anisotropy and on quantum fluctuations, which are left out.", "The remaining notes are on the crystal's structure and ground state.", "Without a U, the gap in r²SCAN of a compound with moments on an open d shell can be several times too narrow."]}, "run_times": {"this_property": ["r²SCAN single point, 10 runs (24 atoms, 72 k-points, spin-polarised): 10 to 24 s each on 16 vCPUs, summing to 2.4 min.", "UppASD, classical Heisenberg Monte Carlo temperature scan with the model's ground state (2 spins and 16 couplings per cell, supercells of some thousands of spins): 71 s on 16 vCPUs (AMD EPYC).", "Together these used 58 vCPU-minutes."]}}